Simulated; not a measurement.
{"formula": "GaZrF5", "space_group": "P2_1/c", "property": "large polarons", "method": {"name": "r²SCAN, by Fröhlich's model and Feynman's solution of it, from the band masses, the Born charges and the vibrations at Γ", "program": "dft", "known_error": "In our tests on six simple semiconductors and halides, the electrons' coupling lay within 20% of the value that follows from measurements in five (listed by Devreese, arXiv:cond-mat/0004497) and was half of it in CuCl (whose measured phonon we took from memory), and holes, edges of d or f bands and compounds of Pb, Bi or Po weren't tested."}, "notes": ["Masses are in electron masses, at the polar phonons' energy from each band edge, and α is the Fröhlich coupling. The model leaves out short-range forces, which can trap a carrier whatever its α.", "Here k is in the reciprocal vectors of the cell that is given.", "The remaining notes are on the crystal's structure and ground state.", "The gap of a halide in r²SCAN is typically 25 to 35% too narrow, by our tests."], "caution": "The crystal's structure or ground state is in some doubt; see the notes after the results.", "values": {"electron_frohlich_coupling": 9.99, "electron_polaron_binding_meV": null, "electron_polaron_mass_m_e": null, "hole_frohlich_coupling": 15.7, "hole_polaron_binding_meV": null, "hole_polaron_mass_m_e": null, "mean_longitudinal_polar_phonon_meV": 44}, "structure": {"cell": {"a": 6.698, "b": 8.001, "c": 7.87, "beta": 108.39}, "sites": [["Ga", "4e", 0.0295, 0.0984, 0.3353], ["Zr", "4e", 0.4911, 0.6607, 0.6622], ["F", "4e", 0.1843, 0.7084, 0.6405], ["F", "4e", 0.2017, 0.2236, 0.715], ["F", "4e", 0.3118, -0.002, 0.9516], ["F", "4e", 0.4816, 0.5632, 0.2054], ["F", "4e", 0.4983, 0.213, 0.5628]], "relaxed_in": "r²SCAN", "starting_structure": "a guess, made by putting other elements into another crystal's structure, and relaxing or resizing it with learned potentials"}, "ground_state": {"method": "r²SCAN", "program": "dft", "energy_above_hull_meV_per_atom": 90, "magnetic_order": "none"}, "notes_on_the_results": {"notes": ["ε∞ is 3.07 and ε₀ is 17.1, and 1/ε∞ − 1/ε₀, as a mean over directions, is 0.267. The longitudinal polar modes that screen most lie between 15 and 72 meV. One mean stands for them only roughly.", "Electrons, at Γ: the conductivity mass is 3.4, and α uses ⟨√m⟩² = 4.0. Summed over the polar modes, α is 9.99, and with a mean phonon of 44 meV the length √(ħ/2mω) is 4.7 Å. The polaron is bound by 588 meV, and its mass is 480. With the band's anisotropy, the coupling adds to the polaron's mass, to first order, as α = 11.62 would in a round band. By direction and band, the masses run from about 2.0 to 16 or more, so one mass stands for them only roughly. The polaron's binding and mass count as no value, since so strongly coupled a carrier may well trap itself and hop, which a large polaron's model doesn't describe.", "Holes, at a point near k = (0.42, 0, −0.5): the conductivity mass is 10, and α uses ⟨√m⟩² = 10, over 2 bands. Summed over the polar modes, α is 15.71, and with a mean phonon of 43 meV the length √(ħ/2mω) is 3.0 Å. The polaron is bound by 1260 meV, and its mass is 14000. With the band's anisotropy, the coupling adds to the polaron's mass, to first order, as α = 18.91 would in a round band. The bands' mixing, which is left out, would make the polaron heavier. By direction and band, the masses run from about 3.2 to 34 or more, so one mass stands for them only roughly. The polaron's binding and mass count as no value, since so strongly coupled a carrier may well trap itself and hop, which a large polaron's model doesn't describe. Many carriers would lie further from the edge than the band was followed, so the conductivity mass and the polaron's mass are rough.", "Each band within 0.12 eV of an edge is calculated out to 0.4 Å⁻¹ from it, and interpolated smoothly between the calculated directions. The conductivity mass is from the carriers' mean squared speed in those bands, by Boltzmann's weights. Their kT is set to two fifths of the phonons' energy, so that a parabolic band's current would be carried at that energy.", "For the coupling and the range of masses, a band is taken as a parabola in each direction, which understates α and the polaron's mass where it flattens further out. Where it doesn't reach the phonons' energy, the parabola is fitted where it comes nearest to that, and is rough. In the coupling, a split-off band counts by its Boltzmann factor at 300 K, or is left out if it's over 0.04 eV away and flat in some direction. A polaron's mass is the conductivity mass times the factor that Feynman's whole solution gives for the ellipsoid that best fits its band.", "The remaining notes are on the crystal's structure and ground state.", "The crystal's relaxation moved far from the starting structure."]}, "run_times": {"this_property": ["r²SCAN DFPT Γ-point phonons, permittivity and Born charges with their ground state (28 atoms, 24 k-points, further k-points of its own for the field's response): 1.9 min on 16 vCPUs (Intel Xeon).", "r²SCAN single point with band energies, 2 runs (28 atoms, 24 k-points): 15 s (bands at 105 k-points) and 54 s (bands at 197 k-points) on 16 vCPUs.", "r²SCAN single point with band energies (28 atoms, 24 k-points, bands at 1 k-point): 13 s on 4 vCPUs (Intel Xeon).", "Together these used 50 vCPU-minutes."]}}